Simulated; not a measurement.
{"formula": "In2Sn3F8", "space_group": "C2/c", "property": "Bader charges", "method": {"name": "r²SCAN+rVV10, with Bader's analysis of the density", "program": "our DFT code", "known_error": "In our tests on over 100 crystals, our DFT code's and VASP's mean charges of an element differed by 0.01 e in the median, and by about 0.3 e at most, in perchlorates, where our DFT code's match a calculation with all the electrons."}, "notes": ["A Bader charge is not an oxidation state: in a salt it's usually smaller, and in an alloy it also counts how the atoms share the space.", "Our own script averages the atoms' charges, and gives any maximum of the density on a bond between two like atoms of a non-metal or metalloid to those atoms.", "The values leave out spin–orbit coupling.", "The remaining notes are on the crystal's structure and ground state.", "The gap of a halide in r²SCAN+rVV10 is typically 25 to 35% too narrow, by our tests."], "caution": "The crystal's structure or ground state is in some doubt; see the notes after the results.", "structure": {"cell": {"a": 12.063, "b": 7.823, "c": 12.432, "beta": 103.98}, "sites": [["In", "8f", 0.2716, 0.1696, 0.3565], ["Sn", "4e", 0, 0.9228, 0.25], ["Sn", "8f", 0.1179, 0.2128, 0.0393], ["F", "8f", 0.0862, 0.0983, 0.3657], ["F", "8f", 0.1359, 0.0365, 0.1777], ["F", "8f", 0.2014, 0.3572, 0.1729], ["F", "8f", 0.227, 0.4027, 0.9614]], "relaxed_in": "r²SCAN+rVV10", "starting_structure": "a calculated one from the Alexandria database"}, "values": {"mean_charges_e": {"In": 0.91, "Sn": 1.54, "F": -0.8}, "mean_basin_volumes_Å3": {"In": 31.5, "Sn": 25.7, "F": 15.3}}, "ground_state": {"method": "r²SCAN+rVV10", "program": "our DFT code", "energy_above_hull_meV_per_atom": 110, "magnetic_order": "none"}, "notes_on_the_results": {"notes": ["The basins leave out 8% of the cell, where the density is under 0.001 electrons per bohr³.", "The remaining notes are on the crystal's structure and ground state.", "The crystal's relaxation moved far from the starting structure.", "The crystal's strongest bonds, judged by their lengths, formed chains before its relaxation, and now form a three-dimensional network.", "Started from a learned potential's guess instead, DFT relaxes the crystal into another form, with space group C2/c and 19.93 Å³ per atom, which is 18 meV per atom lower, and which the energy above the hull doesn't count."]}, "run_times": {"this_property": ["Our DFT code, r²SCAN+rVV10 single point with Bader charges (26 atoms, 72 k-points): 25 s on 16 vCPUs (AMD EPYC)."]}}